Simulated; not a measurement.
{"formula": "HfFe2", "space_group": "Fd-3m", "property": "barrier to an atom's migration", "of": {"atom": "Fe", "mechanism": "vacancy", "path": "the easiest"}, "method": {"name": "r²SCAN in a supercell, on paths from nudged elastic bands in the learned potential PET-OMat", "program": "The DFT code, with UPET 0.3.1 and ASE 3.30 for the paths", "known_error": "For vacancies in eight pure metals in our tests, plain r²SCAN missed measured barriers by 0.12 eV on average."}, "notes": ["The barrier is the least energy, above the lowest form of one isolated vacancy, at which the hops that were found join into an endless path. The energy to make the vacancy, its binding to other defects, and zero-point motion are left out.", "The supercell has 48 atoms and repeats every 9.9 Å, with the crystal's lattice held. The vacancy is neutral, since the crystal is a metal.", "The potential's own figures and the size corrections come from structures that the learned potential PET-OMat relaxed and DFT didn't. The potential was trained on PBE.", "Only hops between Fe's own sites were tried, though in an alloy a path through another element's may be lower.", "Each energy has its own size correction, for the strain between the defect and its periodic copies, which the potential finds in a cell of 288 atoms.", "The search follows a limited number of forms and hops, and can miss a lower path.", "Fixed settings of the search for hops, unless a run says otherwise: BFGS relaxes the defect's forms to 0.015 eV/Å or for 150 steps, whichever comes first. Each hop is first relaxed halfway along, in up to 5 of the roomiest ways past the atoms in between. Only hops that may bear on a barrier, and a few more, get a band, by one of those ways. Another way gets one only if its middle lies below that band's top, so a lower way can be missed. A band starts with 5 to 9 images between its ends, and has springs of 1 eV/Å² and the improved tangent. FIRE moves it to 0.3 eV/Å or for 25 steps, and then, with its top image climbing and looser limits for the others, to 0.04 eV/Å or for 80 steps. A band that passes a resting place is split there. A top image that hasn't settled is then moved on its own, by BFGS. A hop is given up if its ends relax to other places, if over 0.12 eV/Å is left on its top image, or if an atom jumps over 2.2 Å between images. In a larger cell BFGS relaxes each form and saddle to 0.01 eV/Å or for 110 steps, with a saddle kept from moving along its unstable mode, or along its band if none is found. It counts as lost there if its fastest atom's distance to one of its 4 nearest neighbours changes by over 0.3 Å. Any band still running 120 minutes into the search is stopped, and so is any relaxation at 180 minutes.", "Fixed settings of the denser bands in PET-OMat: up to 12 hops that still have no saddle, and may decide the easiest path or the barrier that was asked for, get such bands from two starts, and keep the lower. Those have 7 to 35 images between their ends, whatever number the run has set, and springs of 5 eV/Å². FIRE moves them whole for up to 250 steps, and only then do their top images climb, by BFGS. They are given up 220 minutes into the search, and in this potential the search's other two limits on time are 180 minutes longer than usual.", "Fixed settings of DFT's correction of a hop: it takes up to 10 quasi-Newton steps, which start from the potential's force constants and move no atom over 0.2 Å. They end once the next is predicted to change the energy by under 0.02 eV, or 0.06 after the last that is allowed, and that change is added. A saddle whose first forces reach 0.15 eV/Å (rms) is also tested by a step off it, if any step is left.", "The values leave out spin–orbit coupling.", "The remaining notes are on the crystal's structure and ground state.", "r²SCAN can give a metal moments that are too large, or that the real one lacks, and can choose the wrong order."], "caution": "Some of these results are doubtful; see the notes after them.", "structure": {"origin_choice": 2, "cell": {"a": 7.031}, "sites": [["Hf", "8a", 0.125, 0.125, 0.125], ["Fe", "16d", 0.5, 0.5, 0.5]], "relaxed_in": "r²SCAN", "starting_structure": "a calculated one from the Materials Project"}, "values": {"barrier_eV": 1.32, "path_crosses_the_crystal": "in all three directions", "hops_calculated_in_DFT": [{"between": "two Fe sites", "length_Å": 2.49, "direction": "along ⟨110⟩", "saddle_above_the_lowest_form_eV": 1.32}], "neighbours_of_the_moving_atom": {"at_the_limiting_saddle": "2 Fe at 2.33 Å and 3 Hf at 2.68 to 2.72 Å", "nearest_other_atom_there": "Fe at 3.17 Å", "nearest_Fe_there_had_they_not_moved": "2.22 Å", "nearest_Fe_when_it_is_on_its_lattice_site": "6 at 2.49 Å"}, "size_correction_in_the_barrier_eV": 0.01, "by_the_learned_potential_alone": {"barrier_eV": 1.26, "energies_along_the_limiting_hop_without_size_correction_eV": [0.0, 0.33, 0.95, 1.25, 0.93, 0.32, 0.01], "limiting_hop_bows_by_Å": 0.1}}, "ground_state": {"method": "r²SCAN", "program": "dft", "energy_above_hull_meV_per_atom": 0, "magnetic_order": "ferrimagnetic"}, "notes_on_the_results": {"notes": ["The supercell's net moment is 56.3 μB with the vacancy at rest, and 56.9 at the saddle, where the moving Fe has 2.7. Each was started from one pattern of spins, and other states of the spins or orbitals, which weren't searched, could shift the barrier. Hops that differ only in the spins of their two sites count as one, so another of them may be lower.", "On the potential's vacancy and saddle, r²SCAN found forces of 0.12 eV/Å (rms). Relaxing them in r²SCAN moved atoms by up to 0.06 Å. That took 1 step for the vacancy and 1 step for the saddle.", "For such a defect a potential can be much farther from DFT than for a simple ion in a salt. To the potential this lattice is stretched, with a mean tension of 4.9 GPa, which can shift its own values. PET-OMat takes no spins as input, and learned mostly from parallel ones.", "In the supercell the potential has 1.25 eV for the saddle that limits its own easiest path, and on the same structures, with no atom moved, a second potential, MACE-MPA-0, has 1.34 eV."]}, "run_times": {"this_property": ["The learned potential PET-OMat, relaxations and nudged elastic bands for a vacancy's hops, then single points of the smaller cell in MACE-MPA-0 (47 atoms, at least 1 path, minima and saddles relaxed again with 287 atoms): 61 s on 16 vCPUs (AMD EPYC).", "The learned potential PET-OMat, finite-difference Hessian to precondition DFT's steps, 2 runs (47 atoms): 32 to 33 s each on 4 vCPUs (AMD EPYC).", "r²SCAN single point, 4 runs (47 atoms, 5×5×5 k-mesh, spin-polarised): 2.6 to 4.8 min each on 16 vCPUs (AMD EPYC), summing to 14 min.", "Together these used 4.2 vCPU-hours."]}}